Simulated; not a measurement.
{"formula": "Cd2Ge2As3P", "space_group": "C2", "property": "point defect", "of": {"defect": "In on Cd's site"}, "method": {"name": "r²SCAN+rVV10 supercell at one k-point, searched from several starting structures in PBEsol, corrected for its size, and set against HSE06's band edges", "program": "VASP 6.6.1, with our DFT code for the band edges and the permittivity, and pydefect 0.10.1 for the correction", "known_error": "Twenty donors' levels were 0.15 eV from measured ones on average, but the seven deeper than 0.1 eV were 0.4 off and the worst 1.4; formation energies were 0.5 eV off for Schottky and Frenkel pairs, nearly all in halides, and a like calculation of neutral oxygen vacancies was 0.8 eV off."}, "notes": ["Only the nearest neighbours are listed, so longer bonds may be left out."], "caution": "Some of these results are doubtful; see the notes after them.", "structure": {"cell": {"a": 12.538, "b": 5.921, "c": 5.879, "beta": 117.47}, "sites": [["Cd", "4c", 0.1205, 0, 0.8608], ["Ge", "4c", 0.1236, 0.5125, 0.3781], ["As", "2a", 0, 0.2878, 0], ["As", "4c", 0.2505, 0.2608, 0.7244], ["P", "2b", 0, 0.7225, 0.5]], "relaxed_in": "r²SCAN+rVV10", "starting_structure": "a calculated one from the Open Quantum Materials Database"}, "values": {"host_band_gap_eV": 0.82, "stable_charges": [1, 0], "transition_levels": [{"charges": "+1/0", "above_valence_band_eV": 0.81, "below_conduction_band_eV": 0.0, "kind": "shallow donor"}], "formation_energy_with_fermi_level_at_valence_band_top_eV": {"+1": -0.21, "0": 0.6}, "formation_energy_with_fermi_level_in_mid_gap_eV": 0.2, "growth_for_these_energies": {"favours_the_defect": "most", "chemical_potentials_from_elements_at_0_K_eV": {"In": -0.61, "Cd": -0.31}, "in_equilibrium_with": ["solid CdGeP₂ from the Materials Project", "solid GeAs from the Materials Project", "solid InAs from the Materials Project"]}}, "ground_state": {"method": "r²SCAN+rVV10", "program": "our DFT code", "energy_above_hull_meV_per_atom": 2, "magnetic_order": "none"}, "notes_on_the_results": {"notes": ["Charges from +1 to −3 were calculated, in a supercell of 48 atoms whose images lie 10.9 Å apart. There, at one mean-value k-point, away from Γ, VASP relaxed 20 defect structures with PBEsol, and then, with r²SCAN+rVV10, the best at each charge that the defect held. A relaxation stops, often at its first step in the second functional, once it is predicted to gain under 4 meV more in the first or 8 meV in the second, and that gain is counted. One that runs out of steps may have up to 50 meV left. The size correction (after Kumagai and Oba) uses a static permittivity of 13.7 to 14.2 by axis, from our DFT code's perturbation theory with r²SCAN. That functional gives this crystal a direct gap of only 0.45 eV, so the permittivity is a rough one, from a coarse k-mesh that avoids the points of high symmetry.", "Aligned by the mean electrostatic potential, HSE06's valence-band top lies 0.17 eV below r²SCAN+rVV10's, and its conduction-band bottom 0.20 eV above r²SCAN+rVV10's, whose gap is 0.44 eV with the supercell's settings. Unless it is said below, a deep level stays put while those edges move, so its depth changes by that edge's shift.", "The level (+1/0) is shallow: no deeper state of its electron was found by a search that began in PBEsol, and a hydrogen-like model with a calculated band mass of 0.07 free-electron masses binds it by under 0.01 eV.", "At a charge of +1, it has 1 P at 2.57 Å and 3 As at 2.63 Å, where Cd had 1 P at 2.55 Å and 3 As at 2.63 Å.", "These energies put the crystal 2 meV per atom above its competing phases of other formulas, which is within the functional's error, so it is taken as level with them, which narrows the chemical potentials' range or fixes them.", "These numbers aren't settled, and are only for information. With the Fermi level at the valence-band top, the formation energy came out at 3.11 eV at a charge of −1.", "With the Fermi level at the valence-band top, the formation energy is 4.75 eV at a charge of −2 and 6.09 eV at −3. By these runs those charges are never stable, and in a larger cell the defect may not keep them.", "With the Fermi level less than 0.21 eV above the valence-band top its energy is below zero, so it would form until it had pushed the Fermi level back.", "The remaining notes are on the crystal's structure and ground state.", "In r²SCAN+rVV10, a gap as narrow as this crystal's is often half the real one, or less."]}, "run_times": {"this_property": ["Our DFT code, r²SCAN single point, 2 runs (8 atoms): 12 s (48 k-points) and 16 s (200 k-points) on 4 vCPUs (Intel Xeon 6975P-C).", "Our DFT code, r²SCAN single point with band energies, 3 runs (8 atoms): from 11 s (135 k-points, bands at 5 k-points) to 31 s (135 k-points, bands at 172 k-points) on 4 vCPUs, summing to 60 s.", "Our DFT code, HSE06 single point with band energies (8 atoms, 75 k-points, bands at 2 k-points): 69 s on 16 vCPUs (AMD EPYC).", "Our DFT code, r²SCAN DFPT permittivity and Born charges with their ground state (8 atoms, 50 k-points): 1.9 min on 16 vCPUs (AMD EPYC).", "Our DFT code, r²SCAN DFPT Γ-point phonons with their ground state (8 atoms, 50 k-points): 13 min on 16 vCPUs (AMD EPYC).", "pydefect, finite-size charge corrections, 21 runs: 2 s each on 4 vCPUs, summing to 42 s.", "Its runs, timed or not, include those on the perfect crystal, and any on an element, but not those behind its hull of competing phases."]}}